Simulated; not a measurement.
{"formula": "C5H8O7P2S2", "space_group": "C2/c", "property": "relaxed structure and formation energy", "method": {"name": "r²SCAN+rVV10", "program": "dft", "known_error": "On molecular and organic crystals with hydrogen in our tests, none with a Hubbard U, it put 14 formation energies 0.1 eV per atom below their measured enthalpies, and made volumes 5% too small, on average. Its competing phases and elements may have used any of our builds. Put on one zero, their energies agreed within 0.13 meV per atom in nine of ten, but about one magnetic run in fifty ended in another state."}, "notes": ["The hull is built from a list of measured and predicted phases of these elements, in the same method. Most of those were relaxed by a learned potential and then loosely by DFT, which in a few left the potential's cell as it was.", "The formation energy leaves out zero-point energy, which matters with so much hydrogen.", "The cohesive energy is relative to free atoms, and not to free molecules.", "An organic compound can lie far above the hull and still keep, since its bonds change only over high barriers.", "The groups are judged by their atoms' distances, and leave out bonds to metals.", "A label such as C1 counts that element's sites, in the structure's order.", "Our list of phases has no other structure of this formula, so none was compared.", "In a crystal of molecules, the gap in r²SCAN+rVV10 was typically 35 to 45% narrower than by G₀W₀ in our tests."], "structure": {"cell": {"a": 14.963, "b": 8.085, "c": 8.348, "beta": 99.57}, "sites": [["C", "4e", 0, 0.1814, 0.25], ["C", "8f", 0.0376, 0.1337, 0.8073], ["C", "8f", 0.0826, 0.2853, 0.8856], ["H", "8f", 0.034, 0.3866, 0.8827], ["H", "8f", 0.1104, 0.2625, 1.0132], ["H", "8f", 0.1716, 0.4227, 0.5285], ["H", "8f", 0.2399, 0.3513, 0.274], ["P", "8f", 0.1756, 0.3612, 0.7958], ["O", "4e", 0, 0.3313, 0.25], ["O", "8f", 0.1351, 0.3832, 0.6136], ["O", "8f", 0.2118, 0.482, 0.3822], ["O", "8f", 0.2473, 0.2695, 0.184], ["S", "8f", 0.083, 0.0578, 0.3712]], "relaxed_in": "r²SCAN+rVV10", "before_relaxation": {"source": "a measured one from the Crystallography Open Database", "space_group": "C2/c", "cell": {"a": 15.078, "b": 8.174, "c": 8.363, "beta": 99.19}, "sites": [["C", "4e", 0, 0.1739, 0.25], ["C", "8f", 0.0375, 0.1378, 0.8058], ["C", "8f", 0.0836, 0.2874, 0.8833], ["H", "8f", 0.0387, 0.3763, 0.8798], ["H", "8f", 0.1058, 0.263, 0.9987], ["H", "8f", 0.1672, 0.4184, 0.5409], ["H", "8f", 0.2461, 0.3343, 0.264], ["P", "8f", 0.176, 0.3604, 0.792], ["O", "4e", 0, 0.3216, 0.25], ["O", "8f", 0.1365, 0.3806, 0.6107], ["O", "8f", 0.2113, 0.4843, 0.3767], ["O", "8f", 0.2484, 0.2686, 0.1868], ["S", "8f", 0.0827, 0.0526, 0.3693]]}}, "values": {"formation_energy_eV_per_atom": -0.889, "energy_above_hull_meV_per_atom": 113, "cohesive_energy_eV_per_atom": 4.66, "band_gap_eV": 3.39, "gap_is_direct": false, "least_direct_gap_eV": 3.45, "density_g_per_cm3": 2.04, "volume_Å3_per_atom": 10.37, "magnetic_order": "none", "covalent_groups_of_non_metals_per_formula_unit": {"C5H8O7P2S2": 1}, "dimensions_of_bonding": 0, "is_polar": false, "nearest_neighbours_Å": {"H–O": 1.02, "C–H": 1.09, "C–O": 1.21, "C–C": 1.35, "P–O": 1.51, "C–S": 1.74}, "neighbours": {"C1": "1 O at 1.21 Å and 2 S at 1.77 Å", "C2": "2 C at 1.35 and 1.50 Å (125° apart) and 1 S at 1.74 Å", "C3": "2 H at 1.09 Å (107° apart), 1 C at 1.50 Å and 1 P at 1.80 Å (C–C–P 115°)", "H1 and H2": "1 C at 1.09 Å", "H3": "1 O at 1.02 Å, facing 1 O at 1.52 Å (O–H···O 171°)", "H4": "1 O at 1.02 Å, facing 1 O at 1.49 Å (O–H···O 168°)", "P": "3 O (1 at 1.51 and 2 at 1.55 Å) and 1 C at 1.80 Å", "O1": "1 C at 1.21 Å", "O2 and O4": "1 H at 1.02 Å and 1 P at 1.55 Å", "O3": "2 H at 1.49 and 1.52 Å (bonded to other atoms) and 1 P at 1.51 Å", "S": "2 C at 1.74 and 1.77 Å (97° apart)"}, "lowest_mixture_of_other_formulas": [{"formula": "H3PO4", "space_group": "P2_1/c", "share_of_atoms": 0.583, "formation_energy_eV_per_atom": -1.641, "structure_is_from": "the Materials Project"}, {"formula": "C", "share_of_atoms": 0.18}, {"formula": "CH4", "space_group": "I-43m", "share_of_atoms": 0.143, "formation_energy_eV_per_atom": -0.258, "structure_is_from": "the Materials Project"}, {"formula": "P2S7", "space_group": "P-1", "share_of_atoms": 0.047, "formation_energy_eV_per_atom": -0.174, "structure_is_from": "the Materials Project"}, {"formula": "S", "share_of_atoms": 0.047}], "energy_above_that_mixture_meV_per_atom": 113}, "measured": ["Measured at 100 K: a = 15.078 Å, b = 8.174 Å, c = 8.363 Å and β = 99.19° (Arumugam et al., Acta Crystallographica C, 2011; COD 2018286). The relaxed volume is 2.1% smaller. In the measured cell, the relaxed fractional coordinates put every atom but H within 0.08 Å of its measured place, and every H within 0.20 Å. A measured place of H is often rough, above all where it was found with X-rays, which hardly see H and put it too near the atom that it is bonded to.", "Measured: volume 10.60 Å³/atom (100 K, diffraction)."], "notes_on_the_results": {"notes": ["DFT reaches this structure both by itself and after a learned potential has taken the relaxation's first steps. No distortion of lower symmetry was looked for, except any that an order of spins or orbitals brings, so the crystal may be unstable against one.", "The strongest bonds, judged by their lengths, form separate C₅H₈P₂O₇S₂ groups, and the shortest contact between those is H–O at 1.49 Å. Between atoms other than H it is O–O at 2.50 Å.", "The formation energy is relative to graphite, H₂ molecules, black P (measured enthalpies usually start from red P or else from white P, which lies higher), O₂ molecules and orthorhombic S₈.", "The relaxed crystal is itself among the listed phases, and the Materials Project or the COD lists a sample in its space group.", "No moments survive from a start with parallel spins.", "The band gap is indirect, from Γ to the zone-boundary point k = (0.5, 0.5, 0). The least direct gap lies at a point near k = (0, 0.25, 0). Here k is in the reciprocal axes of the conventional cell."]}, "run_times": {"relaxation_and_ground_state": ["The learned potential PET-MAD, first guess at the structure, which DFT may not use (48 atoms): 28 s on 4 vCPUs (AMD EPYC).", "r²SCAN+rVV10 single point, 2 runs (48 atoms, 3×3×3 k-mesh, spin-polarised): 10 to 12 s each on 16 vCPUs (AMD EPYC).", "r²SCAN+rVV10 relaxation, 4 runs (48 atoms): from 14 s (18 k-points, 6 steps) to 27 s (3×3×3 k-mesh, 13 steps) on 16 vCPUs (AMD EPYC), summing to 74 s.", "r²SCAN+rVV10 single point with band energies, 2 runs (48 atoms, 3×3×3 k-mesh): 11 s (bands at 36 k-points) and 15 s (bands at 65 k-points) on 16 vCPUs (AMD EPYC).", "Together these used 34 vCPU-minutes."]}}